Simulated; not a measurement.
{"formula": "Cu3AsTe4", "space_group": "Pmn2_1", "property": "Bader charges", "method": {"name": "r²SCAN+rVV10, with Bader's analysis of the density", "program": "our DFT code", "known_error": "In our tests on over 100 crystals, our DFT code's and VASP's mean charges of an element differed by 0.01 e in the median, and by about 0.3 e at most, in perchlorates, where our DFT code's match a calculation with all the electrons."}, "notes": ["A Bader charge is not an oxidation state: in a salt it's usually smaller, and in an alloy it also counts how the atoms share the space.", "Our own script averages the atoms' charges, and gives any maximum of the density on a bond between two like atoms of a non-metal or metalloid to those atoms.", "Electrons between the atoms, as in an electride, count as an atom's unless the density has a maximum there.", "The values leave out spin–orbit coupling."], "structure": {"cell": {"a": 8.369, "b": 7.188, "c": 6.92}, "sites": [["Cu", "2a", 0, 0.1645, 0], ["Cu", "4b", 0.249, 0.3284, 0.4985], ["As", "2a", 0, 0.8313, 0.5001], ["Te", "2a", 0, 0.1773, 0.6336], ["Te", "2a", 0, 0.8301, 0.1123], ["Te", "4b", 0.2387, 0.3431, 0.1332]], "relaxed_in": "r²SCAN+rVV10", "starting_structure": "a calculated one from the Alexandria database"}, "values": {"mean_charges_e": {"Cu": 0.19, "As": 0.03, "Te": -0.15}, "mean_basin_volumes_Å3": {"Cu": 16.5, "As": 24.3, "Te": 33.6}}, "ground_state": {"method": "r²SCAN+rVV10", "program": "our DFT code", "energy_above_hull_meV_per_atom": 24, "magnetic_order": "none"}, "notes_on_the_results": {"notes": ["The remaining notes are on the crystal's structure and ground state.", "Another structure of this formula, one built by analogy with a form of Cu₃AsSe₄, in space group I-42m, lies 11 meV per atom below the crystal."]}, "run_times": {"this_property": ["Our DFT code, r²SCAN+rVV10 single point with Bader charges (16 atoms, 200 k-points): 37 s on 16 vCPUs (AMD EPYC)."]}}